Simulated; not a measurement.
{"formula": "K2SeO4", "space_group": "Pnma", "property": "lattice thermal conductivity", "of": {"temperature_K": 300}, "method": {"name": "harmonic phonons by finite displacements in r²SCAN", "program": "Our DFT code for the forces and phonopy 4.13 for the interpolation, with our own scripts for the force constants and sums", "known_error": "In our tests of r²SCAN, 11 of 136 crystals with a measured structure had an imaginary mode, and in 7 crystals whose lowest mode was at 20i to 73i cm⁻¹, VASP's lay within 9 cm⁻¹ of it."}, "notes": ["Wavevectors q are in the reciprocal axes of the conventional cell.", "The remaining notes are on the crystal's structure and ground state.", "The gap in r²SCAN is typically 20 to 30% too narrow, by our tests."], "caution": "Some of these results are doubtful; see the notes after them.", "structure": {"cell": {"a": 7.628, "b": 5.954, "c": 10.422}, "sites": [["K", "4c", 0.0043, 0.25, 0.2055], ["K", "4c", 0.3353, 0.25, 0.9183], ["Se", "4c", 0.2774, 0.25, 0.5795], ["O", "4c", 0.192, 0.25, 0.4336], ["O", "4c", 0.4922, 0.25, 0.5738], ["O", "8d", 0.2068, 0.024, 0.655]], "relaxed_in": "r²SCAN", "starting_structure": "a measured one from the Crystallography Open Database"}, "values": {"conductivity_W_per_m_K": null}, "ground_state": {"method": "r²SCAN", "program": "our DFT code", "energy_above_hull_meV_per_atom": 0, "magnetic_order": "none"}, "notes_on_the_results": {"notes": ["No conductivity was calculated, since the Boltzmann equation needs every phonon to be real.", "There are imaginary modes at 3 of the 8 wavevectors that were calculated. The lowest calculated mode is 22i cm⁻¹ at q = (1/2, 0, 0). It has 74% of its kinetic energy on O and 21% on K. O moves furthest. So the crystal would probably distort at 0 K, unless zero-point motion prevents it. Heat can make such a structure stable, which harmonic phonons can't show."]}, "run_times": {"this_property": ["Our DFT code, r²SCAN single point (28 atoms, 32 k-points): 22 s on 4 vCPUs (AMD EPYC).", "Our DFT code, r²SCAN single point, 109 runs: from 10 s (28 atoms, 32 k-points) to 34 s (56 atoms, 16 k-points) on 16 vCPUs, summing to 34 min.", "Our DFT code, r²SCAN DFPT permittivity and Born charges with their ground state (28 atoms, 24 k-points, further k-points of its own for the field's response): 22 s on 16 vCPUs (AMD EPYC).", "phonopy, phonon spectrum and thermal properties from given force constants (28 atoms): 6 s on 4 vCPUs (AMD EPYC).", "phonopy, phonon density of states from given force constants (28 atoms): 3 s on 4 vCPUs (AMD EPYC).", "Together these used 9.1 vCPU-hours."]}}